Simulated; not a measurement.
{"material": "amorphous SiO₂/largely crystalline HfO₂ with an oxide layer of 75% Pa and 25% V", "family": "dipole layers between amorphous silica and largely crystalline hafnia", "design": {"dopant": "V", "codopant": "Pa", "share": 75}, "added_cations_1e14_per_cm2": {"Pa": 5.44, "V": 1.81}, "method": "Learned potentials made this structure. NEP89 quenched the two films, and PET-MAD relaxed them, and then, with every mass set to 25 u, melted the middle of the stack at 5000 K, held it at 3200 K for 4.5 ps, cooled it to 1400 K in 9 ps and then to 100 K, and relaxed it. r²SCAN at 500 eV (PAW, Γ point, dipole correction) then relaxed it for up to 12 steps, towards 0.12 eV/Å. Atoms tagged 0 stayed where the potentials put them, and those tagged 2 moved as one body. The undoped stacks' and crystalline oxides' values were calculated beforehand in the DFT code, with the same PAW files. A threshold shift is the vacuum step of a blank, which is the same stack with a layer of HfO₂, less this stack's.", "check_against_measurements": "This method missed its check: for six elements, differences between mean shifts were 0.32 V off, where 0.25 was allowed and predicting no change gives 0.44. That supports a large change's direction, and not its size. The other quantities are unchecked. No measured shift was compared for Pa. No measured shift was compared for V.", "limits": "There is no silicon channel, gate metal or fixed charge, and the layer was put at the interface by hand. The potentials have no explicit long-range electrostatics. PET-MAD's energies favour large dipoles more than r²SCAN's do, so it probably exaggerates differences between layers. The slab's free faces can set its gap. The melt's height is fixed by an assumed volume for each oxide, which the added thickness mostly repeats.", "note": "This is one small glass. Its step scatters from glass to glass by 0.6 to 1.2 V, depending on the layer, so only the mean of many is a prediction. A state's shares are as the DFT code divides it among the atoms, and another division would give other shares.", "zero_of_the_shifts": "The blank only adds HfO₂ to HfO₂, which should shift nothing, yet its vacuum step lies 0.26 ± 0.05 V from that of the stack with no layer, for an unknown cause. So the zero of these shifts is unsure by about that much, and those from the blank were mostly more negative than the measured ones.", "threshold_shift_of_all_cells_V": {"mean": -0.267, "standard_error": 0.06, "cells": 127, "mean_from_the_stack_with_no_layer": -0.001}, "r2SCAN": {"vacuum_step_hafnia_less_silica_eV": -0.771, "slab_gap_eV": 2.264, "highest_filled_state_shares": {"O": 0.95, "Si": 0.0, "Hf": 0.04, "Pa": 0.0, "V": 0.0}, "lowest_empty_state_shares": {"O": 0.26, "Si": 0.02, "Hf": 0.0, "Pa": 0.04, "V": 0.68}, "threshold_shift_V": -1.232, "largest_force_left_eV_per_angstrom": 0.074, "dopants": {"Pa": {"effective_coordination_number": 5.75, "oxygen_bond_angstrom": 2.189, "share_of_its_oxygens_on_Si": 0.3, "share_of_its_oxygens_on_Hf": 0.59}, "V": {"effective_coordination_number": 3.72, "oxygen_bond_angstrom": 1.721, "share_of_its_oxygens_on_Si": 0.38, "share_of_its_oxygens_on_Hf": 0.5}}, "Si_O_Si_bridges": 42, "oxygens_on_one_Si": 12, "O_O_bonds": 0}, "structure_from_the_learned_potentials": {"cell_angstrom": [10.5, 10.5, 31.0], "elements": "O O Si O Si Si Si O O O O Si O O O O O O O Si O Si O Si O Si Si O O Si O Si O O O O O Si O O Si O Si Si O O Si O O O O Si Si O O O Si O Si O O O O O O O O Si O Si Si O Hf O O Hf O Hf O O Hf O Hf O O O O O Hf Hf O O Hf O O O O Hf O O Hf O O O O O O O Hf Hf O O O O Hf O Hf O Hf Hf O O Hf Hf Hf O O Hf O O Hf O Hf O O O O Hf O Hf O O O O O O O O O O O Pa O O O O Pa Pa O O O O Pa O Pa O Pa O O O V V", "tags": "0111000110110110100101010110110110111100010001011111101100011000100111012211111112222121122112112121121111221221212222211222112122222111221121211111111111111111111111111111", "positions_angstrom": [[1.367, 3.552, 9.473], [1.53, 4.742, 11.742], [6.76, 5.069, 10.126], [4.143, 9.798, 13.51], [2.68, 0.043, 7.678], [1.785, 3.06, 7.976], [7.221, 2.867, 6.362], [1.598, 8.383, 14.734], [8.821, 8.902, 11.24], [1.906, 1.447, 7.91], [7.55, 7.963, 13.296], [4.714, 8.856, 12.336], [5.672, 4.278, 9.065], [0.51, 6.309, 13.642], [5.487, 1.828, 12.308], [3.459, 10.0, 9.024], [7.453, 8.643, 15.812], [0.466, 3.497, 7.051], [2.461, 7.602, 9.003], [1.278, 1.886, 13.346], [6.526, 1.433, 5.96], [6.476, 6.763, 12.889], [8.234, 2.994, 7.714], [7.518, 9.821, 10.994], [9.153, 5.465, 6.984], [5.077, 3.313, 11.775], [6.962, 1.395, 12.837], [6.089, 9.77, 7.194], [6.078, 9.387, 11.613], [6.454, 5.691, 15.773], [8.081, 5.749, 9.302], [10.374, 8.5, 11.105], [1.16, 2.014, 21.049], [5.876, 3.805, 6.574], [7.7, 2.67, 13.569], [10.44, 6.848, 11.176], [6.6, 6.27, 11.311], [2.107, 3.439, 10.942], [10.291, 7.312, 8.297], [7.688, 7.738, 7.772], [4.943, 3.433, 7.885], [2.128, 2.865, 14.284], [8.811, 6.591, 8.105], [9.366, 3.856, 6.831], [3.839, 0.305, 6.53], [3.665, 8.531, 11.152], [5.399, 0.698, 6.926], [3.751, 3.369, 10.79], [9.478, 4.558, 12.478], [1.495, 0.377, 14.027], [5.018, 7.439, 13.034], [0.231, 5.61, 12.227], [9.198, 3.397, 13.631], [5.242, 8.067, 8.984], [6.535, 3.83, 11.201], [9.176, 3.667, 19.635], [3.756, 8.474, 9.556], [8.5, 3.417, 5.442], [6.584, 8.789, 8.362], [3.222, 3.671, 16.95], [6.562, 5.731, 14.119], [1.533, 9.385, 7.381], [3.312, 3.668, 7.675], [7.314, 9.8, 9.41], [7.938, 5.766, 16.312], [0.505, 9.265, 9.774], [5.182, 1.82, 8.117], [1.346, 6.737, 14.959], [6.795, 0.215, 13.97], [0.708, 9.434, 13.863], [1.046, 8.33, 8.56], [7.839, 0.785, 11.616], [8.488, 9.783, 24.024], [4.99, 0.719, 25.551], [0.454, 2.476, 16.931], [4.464, 7.316, 18.239], [1.353, 9.696, 21.86], [9.729, 0.947, 17.294], [8.764, 9.66, 21.802], [4.975, 9.283, 21.889], [10.198, 3.542, 21.414], [10.235, 5.651, 23.742], [1.484, 4.532, 24.028], [3.238, 0.395, 23.739], [3.236, 5.643, 23.733], [4.561, 4.171, 13.045], [10.238, 0.4, 23.731], [8.906, 0.597, 19.065], [1.89, 5.687, 20.101], [6.738, 7.119, 25.124], [1.486, 0.717, 25.552], [3.807, 6.735, 20.463], [10.347, 0.364, 20.726], [1.483, 3.159, 25.502], [1.613, 4.338, 21.885], [3.24, 9.334, 19.51], [4.983, 3.161, 25.506], [8.206, 5.517, 20.262], [3.236, 3.117, 23.546], [8.315, 7.437, 20.946], [7.716, 2.161, 19.66], [8.485, 5.971, 25.558], [6.578, 0.342, 20.358], [8.524, 4.529, 22.004], [9.02, 6.114, 18.523], [1.64, 7.132, 21.588], [10.236, 8.374, 23.545], [6.737, 8.372, 23.541], [6.837, 8.905, 21.106], [10.238, 7.121, 25.13], [4.987, 5.97, 25.547], [0.2, 9.753, 16.76], [10.238, 3.124, 23.544], [10.317, 5.815, 20.727], [3.238, 7.116, 25.121], [3.237, 8.368, 23.537], [10.238, 1.867, 25.126], [6.739, 0.4, 23.734], [6.738, 1.865, 25.129], [3.104, 2.827, 21.457], [9.031, 1.817, 21.306], [8.488, 0.718, 25.552], [1.487, 9.782, 24.023], [3.237, 1.866, 25.13], [10.224, 7.833, 21.494], [4.677, 4.223, 21.838], [8.486, 8.413, 25.497], [3.154, 8.454, 21.395], [4.986, 8.411, 25.495], [8.489, 3.159, 25.499], [4.986, 4.528, 24.027], [6.738, 5.647, 23.736], [8.487, 4.534, 24.029], [0.884, 0.673, 18.893], [2.921, 0.718, 17.273], [6.645, 4.001, 20.027], [1.489, 8.411, 25.496], [4.988, 9.782, 24.023], [3.774, 1.476, 20.104], [5.017, 0.194, 19.08], [1.489, 5.97, 25.553], [4.974, 5.426, 18.668], [6.732, 3.121, 23.548], [8.251, 2.684, 17.547], [4.672, 1.839, 15.177], [5.911, 4.113, 15.949], [9.649, 9.489, 14.265], [0.99, 4.436, 18.653], [0.473, 6.501, 16.286], [3.156, 4.037, 19.858], [5.755, 8.616, 19.237], [3.771, 4.053, 14.994], [1.733, 2.09, 11.79], [5.97, 1.912, 18.403], [5.471, 10.459, 16.925], [9.458, 3.945, 15.104], [3.808, 10.333, 15.551], [1.53, 9.026, 18.11], [0.768, 9.081, 12.303], [2.739, 5.93, 14.978], [2.272, 6.985, 18.503], [8.241, 0.661, 15.981], [9.685, 4.856, 17.095], [0.075, 8.845, 19.778], [2.087, 2.561, 18.304], [3.438, 8.619, 16.83], [6.603, 1.947, 16.318], [5.38, 6.677, 16.476], [6.254, 6.34, 20.863], [10.19, 2.139, 13.364], [7.901, 9.273, 14.455], [5.264, 5.088, 20.35]]}, "structure_after_r2SCAN": {"cell_angstrom": [10.5, 10.5, 31.0], "elements": "O O Si O Si Si Si O O O O Si O O O O O O O Si O Si O Si O Si Si O O Si O Si O O O O O Si O O Si O Si Si O O Si O O O O Si Si O O O Si O Si O O O O O O O O Si O Si Si O Hf O O Hf O Hf O O Hf O Hf O O O O O Hf Hf O O Hf O O O O Hf O O Hf O O O O O O O Hf Hf O O O O Hf O Hf O Hf Hf O O Hf Hf Hf O O Hf O O Hf O Hf O O O O Hf O Hf O O O O O O O O O O O Pa O O O O Pa Pa O O O O Pa O Pa O Pa O O O V V", "tags": "0111000110110110100101010110110110111100010001011111101100011000100111012211111112222121122112112121121111221221212222211222112122222111221121211111111111111111111111111111", "positions_angstrom": [[1.367, 3.552, 9.473], [1.589, 4.746, 11.721], [6.8, 5.05, 10.127], [4.21, 9.816, 13.463], [2.68, 0.043, 7.678], [1.785, 3.06, 7.976], [7.221, 2.867, 6.362], [1.617, 8.405, 14.749], [8.846, 8.854, 11.214], [1.906, 1.447, 7.91], [7.627, 8.033, 13.321], [4.763, 8.826, 12.329], [5.672, 4.278, 9.065], [0.57, 6.343, 13.58], [5.539, 1.806, 12.275], [3.459, 10.0, 9.024], [7.72, 8.799, 15.873], [0.466, 3.497, 7.051], [2.461, 7.602, 9.003], [1.397, 1.92, 13.331], [6.526, 1.433, 5.96], [6.593, 6.782, 12.911], [8.234, 2.994, 7.714], [7.555, 9.791, 10.989], [9.153, 5.465, 6.984], [5.159, 3.291, 11.714], [7.008, 1.382, 12.835], [6.089, 9.77, 7.194], [6.122, 9.362, 11.606], [6.62, 5.89, 15.836], [8.081, 5.749, 9.302], [10.406, 8.478, 11.102], [1.632, 2.476, 20.834], [5.876, 3.805, 6.574], [7.769, 2.662, 13.521], [10.474, 6.824, 11.127], [6.698, 6.212, 11.358], [2.139, 3.434, 10.923], [10.291, 7.312, 8.297], [7.688, 7.738, 7.772], [4.943, 3.433, 7.885], [2.403, 2.843, 14.18], [8.811, 6.591, 8.105], [9.366, 3.856, 6.831], [3.839, 0.305, 6.53], [3.703, 8.493, 11.154], [5.399, 0.698, 6.926], [3.783, 3.33, 10.792], [9.538, 4.567, 12.491], [1.612, 0.403, 13.947], [5.116, 7.416, 13.026], [0.282, 5.61, 12.189], [9.243, 3.441, 13.672], [5.242, 8.067, 8.984], [6.632, 3.747, 11.118], [9.512, 4.132, 19.479], [3.756, 8.474, 9.556], [8.5, 3.417, 5.442], [6.584, 8.789, 8.362], [3.362, 3.954, 16.815], [6.786, 5.812, 14.179], [1.533, 9.385, 7.381], [3.312, 3.668, 7.675], [7.314, 9.8, 9.41], [8.022, 5.77, 16.548], [0.505, 9.265, 9.774], [5.182, 1.82, 8.117], [1.492, 6.761, 14.84], [6.848, 0.243, 14.027], [0.811, 9.478, 13.841], [1.046, 8.33, 8.56], [7.899, 0.739, 11.643], [8.972, 10.261, 23.894], [5.474, 1.196, 25.422], [0.717, 2.877, 16.987], [4.829, 7.755, 18.166], [1.851, 10.159, 21.728], [10.044, 1.268, 17.238], [9.255, 10.114, 21.681], [5.408, 9.747, 21.733], [10.681, 4.026, 21.223], [10.72, 6.129, 23.613], [1.968, 5.01, 23.898], [3.722, 0.873, 23.61], [3.721, 6.12, 23.604], [4.779, 4.264, 12.942], [10.722, 0.878, 23.602], [9.306, 0.942, 19.04], [2.343, 6.114, 19.996], [7.222, 7.596, 24.995], [1.97, 1.195, 25.423], [4.228, 7.184, 20.305], [10.78, 0.786, 20.657], [1.968, 3.637, 25.373], [2.098, 4.777, 21.759], [3.698, 9.702, 19.326], [5.467, 3.638, 25.376], [8.601, 5.983, 20.188], [3.72, 3.594, 23.416], [8.758, 7.861, 20.923], [8.106, 2.549, 19.621], [8.969, 6.448, 25.429], [7.028, 0.777, 20.325], [9.004, 4.968, 21.872], [9.406, 6.516, 18.431], [2.111, 7.551, 21.514], [10.721, 8.851, 23.416], [7.221, 8.85, 23.412], [7.298, 9.321, 21.034], [10.722, 7.599, 25.001], [5.471, 6.447, 25.418], [0.468, 10.062, 16.703], [10.722, 3.602, 23.415], [10.77, 6.257, 20.616], [3.722, 7.593, 24.991], [3.721, 8.846, 23.408], [10.723, 2.345, 24.996], [7.223, 0.877, 23.605], [7.222, 2.343, 25.0], [3.587, 3.296, 21.36], [9.518, 2.295, 21.181], [8.973, 1.195, 25.422], [1.971, 10.26, 23.894], [3.722, 2.343, 25.001], [10.694, 8.237, 21.403], [5.135, 4.673, 21.727], [8.971, 8.89, 25.368], [3.585, 8.903, 21.282], [5.471, 8.888, 25.366], [8.973, 3.637, 25.37], [5.471, 5.005, 23.898], [7.222, 6.124, 23.606], [8.972, 5.012, 23.9], [1.264, 1.018, 18.785], [3.071, 1.015, 17.02], [7.046, 4.415, 19.92], [1.974, 8.889, 25.367], [5.473, 10.259, 23.894], [4.158, 1.876, 19.978], [5.467, 0.572, 19.061], [1.974, 6.448, 25.424], [5.413, 5.881, 18.538], [7.216, 3.598, 23.419], [8.596, 2.949, 17.569], [5.034, 2.135, 15.087], [5.954, 4.358, 15.999], [9.743, 9.633, 14.218], [1.366, 4.668, 18.805], [0.735, 6.32, 16.18], [3.66, 4.479, 19.741], [6.222, 9.033, 19.155], [3.955, 4.195, 14.868], [1.72, 2.084, 11.74], [6.361, 2.292, 18.359], [5.787, 10.891, 16.897], [9.26, 3.964, 15.168], [4.217, 10.668, 15.449], [1.919, 9.448, 17.985], [0.82, 9.033, 12.298], [2.926, 6.047, 14.721], [2.644, 7.379, 18.354], [8.505, 0.98, 15.967], [9.896, 4.985, 17.208], [0.562, 9.234, 19.692], [2.444, 2.864, 18.317], [3.79, 9.001, 16.664], [6.981, 2.329, 16.274], [5.625, 7.044, 16.355], [6.664, 6.781, 20.758], [10.335, 2.25, 13.502], [8.027, 9.345, 14.44], [5.692, 5.514, 20.214]]}, "run_times": ["melt and quench of 2 cells with the learned potential PET-MAD, 64 runs (172 atoms): 1,989 to 6,439 s each on 4 vCPUs (AMD EPYC, Intel Xeon).", "r²SCAN relaxation, 128 runs (172 atoms): 423 to 2,079 s each on 16 vCPUs (AMD EPYC, Intel Xeon).", "HSE06 single point, 4 runs (172 atoms): 623 to 1,666 s each on 16 vCPUs (AMD EPYC, Intel Xeon)."]}